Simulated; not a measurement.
{"formula": "Cs2NaTiF6", "space_group": "C2/m", "property": "relaxed structure and formation energy", "method": {"name": "r²SCAN+U (U = 1.4 eV on Ti)", "program": "dft", "known_error": "On oxides and halides with a U in our tests, it missed measured formation enthalpies by 0.03 eV per atom and volumes by 1% on average. Its competing phases and elements may have used any of our builds. Put on one zero, their energies agreed within 0.13 meV per atom in nine of ten, but about one magnetic run in fifty ended in another state."}, "notes": ["The hull is built from a list of measured and predicted phases of these elements, in the same method. Most of those were relaxed by a learned potential and then loosely by DFT, which in a few left the potential's cell as it was.", "The energies of the metals with a U, and of O₂, F₂ and Cl₂, each have a shift that is fitted to measured formation enthalpies.", "In our tests on fluorides of Cr and Co, the method favoured the metal's higher valence by about 0.2 eV per metal atom, which bears on the energy above the hull.", "A label such as Cs1 counts that element's sites, in the structure's order.", "The formation energy is relative to bcc Cs, bcc Na, Ti's fitted energy and F₂'s fitted energy.", "In our tests on five chlorides and bromides, the gap in r²SCAN with a U was up to 1.5 eV too narrow. We have tested no fluoride, whose gap may be several eV too narrow.", "r²SCAN+U can choose the wrong magnetic order, or give one to a crystal that really has none.", "A U can give moments to a compound with one d electron that really has none, as it does the metal SrVO₃, and VO₂, whose ions really pair.", "With a U, an order of the d orbitals can distort a crystal far more than it really does."], "caution": "Some of these results are doubtful; see the notes after them.", "structure": {"cell": {"a": 10.914, "b": 6.316, "c": 10.804, "beta": 109.77}, "sites": [["Cs", "4i", 0.1311, 0, 0.3817], ["Cs", "4i", 0.2797, 0, 0.8464], ["Na", "4i", 0.406, 0, 0.2096], ["Ti", "2a", 0, 0, 0], ["Ti", "2d", 0, 0.5, 0.5], ["F", "4i", 0.1903, 0, 0.1109], ["F", "4i", 0.3935, 0, 0.6194], ["F", "8j", 0.037, 0.2274, 0.8918], ["F", "8j", 0.1073, 0.28, 0.6159]], "relaxed_in": "r²SCAN+U (U = 1.4 eV on Ti)", "before_relaxation": {"source": "a calculated one from the Materials Project", "space_group": "R-3m", "cell": {"a": 6.387, "c": 31.388}, "sites": [["Cs", "6c", 0, 0, 0.128], ["Cs", "6c", 0, 0, 0.2816], ["Na", "6c", 0, 0, 0.4028], ["Ti", "3a", 0, 0, 0], ["Ti", "3b", 0, 0, 0.5], ["F", "18h", 0.1432, 0.8568, 0.4612], ["F", "18h", 0.1487, 0.8513, 0.0368]]}}, "values": {"formation_energy_eV_per_atom": -3.364, "energy_above_hull_meV_per_atom": 0, "band_gap_eV": 1.98, "gap_is_direct": true, "least_direct_gap_eV": 1.98, "density_g_per_cm3": 4.27, "volume_Å3_per_atom": 17.52, "magnetic_order": "ferromagnetic", "kind_of_order_is_decided_in_this_method": false, "net_moment_μB_per_formula_unit": 1.0, "dimensions_of_bonding": 3, "is_polar": false, "nearest_neighbours_Å": {"Ti–F": 1.97, "Na–F": 2.23, "Cs–F": 3.1}, "neighbours": {"Cs1": "12 F at 3.13 to 3.24 Å [CsF₁₂ anticuboctahedron]", "Cs2": "12 F at 3.10 to 3.34 Å [CsF₁₂ cuboctahedron]", "Na": "6 F at 2.23 to 2.39 Å [NaF₆ octahedron, angles 71 to 101°]", "Ti1 and Ti2": "6 F at 1.97 to 2.02 Å [TiF₆ octahedron, angles 87 to 93°]", "F1, F2, F3 and F4": "1 Ti at 1.97 to 2.02 Å, 1 Na at 2.23 to 2.39 Å and 4 Cs at 3.10 to 3.34 Å"}, "shortest_distances_of_other_pairs_Å": {"Na–Ti": 2.95, "Cs–Na": 3.68, "Cs–Ti": 3.79}, "lowest_mixture_of_other_formulas": [{"formula": "Cs2TiF5", "space_group": "Pmmm", "share_of_atoms": 0.8, "formation_energy_eV_per_atom": -3.424, "structure_is_from": "Alexandria"}, {"formula": "NaF", "space_group": "Fm-3m", "share_of_atoms": 0.2, "formation_energy_eV_per_atom": -2.962, "structure_is_from": "the Materials Project"}], "energy_above_that_mixture_meV_per_atom": -33}, "measured": ["Measured on Cs2NaTiF6 (P-3m1): volume 17.47 Å³/atom (diffraction)."], "notes_on_the_results": {"notes": ["A learned potential took the relaxation's first steps, and DFT finished it. Its relaxation looked for no distortion of lower symmetry, except any that an order of spins or orbitals brings. A separate calculation of its harmonic phonons, in the same method, gave an imaginary mode. That may mean that the crystal would distort at 0 K, but in a metal or a magnet it can also be only an error of that calculation. These values are for the structure as given.", "The lowest orders that were compared lie within 1 meV per magnetic atom of each other, so in this method the crystal would order only below about 10 K, if at all, unless other pairs of spins couple more strongly.", "The crystal's relaxation began in space group R-3m with 20 atoms in the primitive cell, and didn't keep that symmetry.", "Through its 6 F, Na shares a face with 1 Ti, and corners with 3 Ti. Through its 6 F, Ti1 shares corners with 6 Na. Through its 6 F, Ti2 shares faces with 2 Na. That count leaves out Cs.", "No other structure of this formula was found to lie lower.", "The magnetic order is undecided, since the lowest states are too close to rank with confidence.", "Occupations of the d shells' natural orbitals, out of 1 for each spin, with U = 1.4 eV on Ti: Ti1, majority 0.99, 0.19, 0.17, 0.10 × 2 and minority 0.17 × 2, 0.09 × 2, 0.07; Ti2, majority 0.99, 0.20, 0.18, 0.10 × 2 and minority 0.18, 0.17, 0.10, 0.09, 0.08.", "The electrons with a U may settle in several states, and this is the lowest that a search found in this cell. The orbitals with a U have less symmetry than the starting structure, and the atoms were free to follow.", "The band gap is direct, at the zone-boundary point k = (1, 0, 0). Both edges of the gap belong to the majority spin. Here k is in the reciprocal axes of the conventional cell."]}, "run_times": {"relaxation_and_ground_state": ["r²SCAN+U single point, 11 runs (20 atoms): from 13 s (18 k-points, spin-polarised, light settings) to 34 s (30 k-points, spin-polarised) on 4 vCPUs (AMD EPYC), summing to 3.5 min.", "r²SCAN+U single point, 8 runs (40 atoms, spin-polarised): from 14 s (18 k-points, light settings) to 38 s (54 k-points) on 16 vCPUs, summing to 3.1 min.", "r²SCAN+U search for the lowest filling of the orbitals, 3 runs (20 atoms, spin-polarised, light settings): from 14 s (9 k-points) to 3.1 min (16 k-points) on 4 vCPUs (AMD EPYC), summing to 4.8 min.", "r²SCAN+U relaxation, 5 runs (20 atoms, spin-polarised): from 21 s (32 k-points, 5 steps) to 50 s (108 k-points, 2 steps) on 16 vCPUs (AMD EPYC), summing to 2.7 min.", "r²SCAN+U single point with band energies, 2 runs (20 atoms, 108 k-points, spin-polarised): 19 s (bands at 5 k-points) and 33 s (bands at 69 k-points) on 16 vCPUs (AMD EPYC).", "Together these used 2.4 vCPU-hours."]}}